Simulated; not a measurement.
{"formula": "MnIr2", "space_group": "Cm", "property": "magnetic ground state among collinear orders", "method": {"name": "r²SCAN", "program": "dft", "known_error": "On metals of V to Ni other than oxides and halides in our tests, it told rightly whether a magnet has a net moment or is an antiferromagnet in 82 of 96, made strong magnets' net moments 14% too large on average, and gave moments to 13 of 22 that have no magnetic order. Its competing phases and elements may have used one too. Put on one zero, their energies agreed within 0.13 meV per atom in nine of ten, but about one magnetic run in fifty ended in another state."}, "notes": ["The moments are spins alone, and a site's is that within a sphere whose radius is about 0.4 of its atom's shortest bond.", "A label such as Mn1 counts that element's sites, in the structure's order.", "The values with spin–orbit coupling rest on a further run, with no atom moved and the spins started along c. All the others leave it out.", "r²SCAN can give a metal moments that are too large, or that the real one lacks, and can choose the wrong order.", "r²SCAN's large moments on Mn made several metals' volumes over 5% too large in our tests."], "caution": "Some of these results are doubtful; see the notes after them.", "values": {"magnetic_order": "antiferromagnetic", "kind_of_order_is_decided_in_this_method": true, "net_moment_μB_per_formula_unit": 0.0, "site_moments_μB": {"Mn1": [3.69, -3.69], "Mn2": [3.6, -3.6], "Ir1": [0.08, -0.08], "Ir2": [0.04, -0.04], "Ir3": [0.04, -0.04]}, "with_spin_orbit": {"sizes_of_spin_moments_μB": {"Mn": 3.63}}, "without_it_on_the_same_k_points": {"sizes_of_spin_moments_μB": {"Mn": 3.64}}, "list_of_orders": [{"order": "the ground state's order (spins opposed in all of the Mn1–Mn1 pairs at 2.75 Å, all of the Mn2–Mn2 pairs at 2.75 Å, half of the Mn1–Mn2 pairs at 2.86 Å, none at 4.24 Å and none at 4.64 Å)", "energy_meV_per_magnetic_atom": -311}, {"order": "spins opposed in none of the Mn1–Mn1 pairs at 2.75 Å, none of the Mn2–Mn2 pairs at 2.75 Å, all of the Mn1–Mn2 pairs at 2.86 Å, none at 4.24 Å and all at 4.64 Å", "energy_meV_per_magnetic_atom": -278}, {"order": "spins opposed in all of the Mn1–Mn1 pairs at 2.75 Å, all of the Mn2–Mn2 pairs at 2.75 Å, half of the Mn1–Mn2 pairs at 2.86 Å, none at 4.24 Å and all at 4.64 Å", "energy_meV_per_magnetic_atom": -271}, {"order": "parallel spins", "energy_meV_per_magnetic_atom": 0}]}, "structure": {"cell": {"a": 9.834, "b": 2.737, "c": 6.424, "beta": 103.56}, "sites": [["Mn", "2a", 0, 0, 0], ["Mn", "2a", 0.3246, 0, 0.6611], ["Ir", "2a", 0.0494, 0, 0.6126], ["Ir", "2a", 0.3836, 0, 0.2775], ["Ir", "2a", 0.6603, 0, 0.3284], ["Ir", "2a", 0.7216, 0, 0.9413]], "relaxed_in": "r²SCAN", "starting_structure": "a calculated one from the Alexandria database"}, "ground_state": {"method": "r²SCAN", "program": "dft", "energy_above_hull_meV_per_atom": 46}, "notes_on_the_results": {"notes": ["By their coarse meshes of k-points, the list's energies can be several meV off.", "Spins are opposed in all of the Mn1–Mn1 pairs at 2.74 Å and in all of the Mn2–Mn2 pairs at 2.74 Å.", "This is the lowest state found from 14 collinear starts. The list's distances and energies, per Mn, are from rougher runs with fewer k-points, on the structure relaxed from parallel spins. With the two compared states relaxed and with the full k-points, this state lies 329 meV per Mn below parallel spins. The list leaves out further states, from −265 up.", "In its magnetic order, a distortion strains the crystal by up to 0.4% and shifts atoms by up to 0.03 Å, which is averaged out in the structure that is given."]}}